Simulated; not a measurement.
{"formula": "LiBa3SbO6", "space_group": "R-3c", "property": "refractive index and optical absorption", "method": {"name": "r²SCAN by independent particles, moved to HSE06's gap, without excitons, local fields, phonons or spin–orbit coupling", "program": "dft", "known_error": "In our tests on 54 crystals with direct gaps over 1.2 eV, it missed the refractive index measured below the gap by 3% on average, while Abbe numbers were about a quarter too high, and absorption near the edge was often only half the measured."}, "notes": ["If p, d or f levels of Sb form a band edge, spin–orbit coupling mixes them, which can brighten a weak or forbidden transition, though not one that parity forbids, and can shrink the spread between polarisations.", "The remaining notes are on the crystal's structure and ground state.", "The gap in r²SCAN is typically 20 to 30% too narrow, by our tests."], "structure": {"cell": {"a": 10.302, "c": 11.564}, "sites": [["Li", "6a", 0, 0, 0.25], ["Ba", "18e", 0.3504, 0, 0.25], ["Sb", "6b", 0, 0, 0], ["O", "36f", 0.0174, 0.165, 0.3964]], "relaxed_in": "r²SCAN", "starting_structure": "a calculated one from the Open Quantum Materials Database"}, "values": {"refractive_index_at_long_wavelengths": 1.89, "electronic_permittivity": 3.56, "refractive_index_at_589_nm": 1.92, "birefringence_at_long_wavelengths": 0.004, "birefringence_at_589_nm": 0.005, "abbe_number": 41, "onset_of_direct_absorption_at_1_per_μm_eV": 5.31, "onset_above_band_gap_eV": 0.42, "onset_of_direct_absorption_at_10_per_μm_eV": 5.75, "direct_absorption_at_589_nm_per_μm": 0, "efficiency_of_an_ideal_solar_cell_0.5_μm_thick_by_direct_absorption_percent": 0.0}, "ground_state": {"method": "r²SCAN", "program": "dft", "energy_above_hull_meV_per_atom": 0, "magnetic_order": "none"}, "notes_on_the_results": {"notes": ["Every transition is moved up by 0.97 eV, which makes the least direct gap 5.12 eV, as in HSE06. The band gap in HSE06 is 4.89 eV, and without phonons nothing is absorbed between the two.", "The transition across r²SCAN's least direct gap, at Γ, is forbidden or nearly so: its Kane energy 2|p|²/m is under 0.01 eV. The first transition at that point whose mean Kane energy is 1 eV or more lies 0.17 eV higher.", "Some polarisation reaches 1 per μm at 5.30 eV, and at 5.41 eV all of them do, a spread of 0.11 eV. By axis, it is first reached at 5.30 eV across c and 5.41 eV along c.", "Up to 12 eV, the mean ε₂, smoothed by 0.1 eV, has peaks of 4.6 at 8.2 eV and 5.4 at 9.7 eV.", "The onsets share the error of HSE06's gap. In our tests on crystals other than halides to which it gave 4 to 6 eV, HSE06 missed 14 measured band gaps by 0.4 eV on average, nearly always too narrow, and 28 edges of absorption by as much, either way."]}, "run_times": {"this_property": ["HSE06 single point with band energies (22 atoms, 3×3×3 k-mesh, bands at 6 k-points): 30 s on 16 vCPUs (AMD EPYC).", "r²SCAN single point with independent-particle optics (22 atoms, 54 k-points, 187 bands, k·p interpolation between the k-points): 68 s on 4 vCPUs (AMD EPYC).", "r²SCAN single point with independent-particle optics (22 atoms, 54 k-points, 1 k-point for the optics, 71 empty bands): 24 s on 4 vCPUs (AMD EPYC).", "Together these used 14 vCPU-minutes."]}}